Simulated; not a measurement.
{"formula": "Ca3Ce2PuN6", "space_group": "C2/m", "property": "magnetic ground state among collinear orders", "method": {"name": "r²SCAN", "program": "dft", "known_error": "On compounds of Ce, Yb and the actinides in our tests, it told rightly whether a magnet has a net moment or is an antiferromagnet in 29 of 41, and gave moments to 30 of 43 that have no magnetic order."}, "notes": ["The moments are spins alone, and a site's is that within a sphere whose radius is about 0.4 of its atom's shortest bond.", "A label such as N1 counts that element's sites, in the structure's order.", "The values with spin–orbit coupling rest on a further run, with no atom moved and the spins started along c. All the others leave it out. A small change in an actinide's spin doesn't show that the coupling matters little.", "A partly filled 5f shell has several states in r²SCAN, and a calculation can end in one that is up to 0.1 eV per atom above the lowest, with another gap and another ranking of the magnetic orders.", "The moments on plutonium are the spins alone, without the orbital moment, which opposes the spin and is usually as large or larger. The real moments on plutonium, and their order, may be quite different, or they may vanish.", "r²SCAN puts the filled 5f levels of plutonium too high and the empty ones too low, so the real gap may be much wider than r²SCAN's.", "With spin–orbit coupling a gap in r²SCAN is usually too narrow, so it needn't be nearer the real one than the gap without."], "caution": "Some of these results are doubtful; see the notes after them.", "values": {"magnetic_order": "ferromagnetic", "kind_of_order_is_decided_in_this_method": false, "net_moment_μB_per_formula_unit": 4.0, "magnetisation_T": 0.25, "site_moments_μB": {"Ce": 0.08, "Pu": 3.6, "N1": -0.07, "N2": -0.05}, "with_spin_orbit": {"sizes_of_spin_moments_μB": {"Pu": 3.4}, "net_spin_moment_μB_per_formula_unit": 3.85}, "without_it_on_the_same_k_points": {"sizes_of_spin_moments_μB": {"Pu": 3.6}, "net_spin_moment_μB_per_formula_unit": 4.0}, "list_of_orders": [{"order": "parallel spins", "energy_meV_per_magnetic_atom": 0}, {"order": "spins opposed in all of the Pu–Pu pairs at 6.05 Å, none at 6.14 Å and all at 7.02 Å", "energy_meV_per_magnetic_atom": 0.2}, {"order": "spins opposed in all of the Pu–Pu pairs at 6.05 Å, 2/3 at 6.14 Å and all at 7.02 Å", "energy_meV_per_magnetic_atom": 1.1}, {"order": "spins opposed in none of the Pu–Pu pairs at 6.05 Å, 2/3 at 6.14 Å and none at 7.02 Å", "energy_meV_per_magnetic_atom": 1.4}]}, "structure": {"cell": {"a": 6.14, "b": 10.638, "c": 6.046, "beta": 109.64}, "sites": [["Ca", "2a", 0, 0, 0], ["Ca", "4g", 0, 0.3334, 0], ["Ce", "4h", 0, 0.1678, 0.5], ["Pu", "2d", 0, 0.5, 0.5], ["N", "4i", 0.2489, 0, 0.7179], ["N", "8j", 0.2395, 0.3353, 0.7228]], "relaxed_in": "r²SCAN", "starting_structure": "a calculated one from the Alexandria database"}, "ground_state": {"method": "r²SCAN", "program": "dft", "energy_above_hull_meV_per_atom": 0}, "notes_on_the_results": {"notes": ["By their coarse meshes of k-points, the list's energies can be several meV off.", "The magnetic order is undecided, since the lowest states are too close to rank with confidence. One of them has opposed spins and no net moment, and the values are for another.", "This is the lowest state found from six collinear starts. The list's distances and energies, per Pu, are from rougher runs with fewer k-points, on the structure relaxed from parallel spins. With the full k-points, and relaxed only where that promised a gain, the best other state lies 0.1 meV per Pu higher. The gap depends on the order: in r²SCAN and on the same k-points, another state, with opposed spins and no net moment, has a gap that is 0.08 eV wider. In the rougher runs, an opposed order at +2.3 meV per Pu has a gap in r²SCAN that is 0.19 eV wider than parallel spins'. The list leaves out further states, from +2.3 up.", "A run with spin–orbit coupling can settle in several states, so it was started both afresh and from the saved density of a run without the coupling. The start from the density gives the values with the coupling, since it ended 56 meV per Pu atom below the fresh start, which had a gap of 0.59 eV. These starts can't rule out a still lower state. Each run that read the density was on the DFT code, and its time includes a repeat of the run that saved it."]}}